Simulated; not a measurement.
{"formula": "BaFeGa3", "space_group": "Pm-3m", "property": "orbital make-up of the electronic states", "method": {"name": "r²SCAN, with Löwdin's projections of the states", "program": "our DFT code", "known_error": "In our tests on 61 crystals, our DFT code and VASP agreed within 0.05 eV on a centre and 1 point on a share nine times in ten, but another choice of orbitals often changes a share by 10 to 60% of itself, and typically moves a centre by 0.1 eV, or by 0.3 for an early metal's d and 0.7 for a metal's p."}, "notes": ["Our DFT code projects the states on free atoms' orbitals, made orthogonal by Löwdin's method, and our own script averages over energy, so counts and shares are approximate.", "A shell's centre is the mean energy of the middle 80% of its filled states, over all its element's atoms, and its marks are the means around their 10% and 90% points. Its count includes its share of the bonds, so a formally empty shell has one too.", "Energies are from the Fermi level, and states are counted down to −12 eV, or −17 for Ba 5p, Ga 4s and Ga 4p. A shell may have gaps between its marks, so its centre is a mean and needn't be a level. Weight in a distant band can pull a mark far out, and the centre too.", "Densities of states are of both spins, and are converged to about 5%, except beside narrow peaks and in dips. Those at the Fermi level are averaged over about 0.1 eV, so beside a steep edge they take in its tail.", "The rest of the states lies in shells that aren't named, such as most elements' outer s, or in no orbital, as between the atoms. Most metals' empty p shells aren't projected on, so their neighbours' counts and shares take in part of that weight.", "The empty d shell of Ba is projected on for the shares, and not for the counts.", "The d shell of Ba is wide enough to take in part of the neighbours' states, so its weight at the Fermi level can be too high.", "These states are calculated without spin–orbit coupling, which would split Ba 5p.", "The remaining notes are on the crystal's structure and ground state.", "r²SCAN puts the magnetic metals Cr, Fe and Co too low in energy beside many of their compounds, so one that has been made can seem unstable, most of all where that element is among its competing phases.", "r²SCAN can give a metal moments that are too large, or that the real one lacks, and can choose the wrong order."], "values": {"filled_shells": {"Ba 5p": {"electrons_per_atom": 5.9, "centre_eV": -13.74, "lower_mark_eV": -13.9, "upper_mark_eV": -12.2}, "Fe 3d": {"electrons_per_atom": 6.9, "centre_eV": -2.68, "lower_mark_eV": -4.0, "upper_mark_eV": -1.3}, "Ga 4s": {"electrons_per_atom": 1.4, "centre_eV": -6.29, "lower_mark_eV": -8.4, "upper_mark_eV": -4.2}, "Ga 4p": {"electrons_per_atom": 2.2, "centre_eV": -2.81, "lower_mark_eV": -8.3, "upper_mark_eV": -0.9}}, "states_at_the_fermi_level_per_eV_per_atom": 0.34, "mean_states_per_eV_per_atom_in_ranges_from_the_fermi_level": {"−1.5 to 0 eV": 0.33, "−0.3 to 0 eV": 0.48, "0 to 0.3 eV": 0.33, "0 to 1.5 eV": 0.61}, "shares_at_the_fermi_level_percent": {"Ba 5d": 34, "Ga 4p": 32, "Fe 3d": 30, "Ga 4s": 1, "the rest": 3}, "states_at_the_fermi_level_per_eV_per_atom_of_its_element": {"Ba 5d": 0.57, "Fe 3d": 0.5, "Ga 4s": 0.007, "Ga 4p": 0.18}}, "structure": {"cell": {"a": 4.736}, "sites": [["Ba", "1a", 0, 0, 0], ["Fe", "1b", 0.5, 0.5, 0.5], ["Ga", "3c", 0, 0.5, 0.5]], "relaxed_in": "r²SCAN", "starting_structure": "a calculated one from the Alexandria database"}, "ground_state": {"method": "r²SCAN", "program": "our DFT code", "energy_above_hull_meV_per_atom": 126, "magnetic_order": "antiferromagnetic"}, "notes_on_the_results": {"notes": ["Within 1.5 eV of the Fermi level the density of states, per eV and atom and averaged over about 0.1 eV, is highest (1.41) at the lower end of that range. Within 1.5 eV of the Fermi level it is lowest (0.065) at −0.65 eV."]}, "run_times": {"this_property": ["Our DFT code, r²SCAN single point with density of states, 2 runs (10 atoms, 7×7×7 k-mesh, 12×12×12 k-mesh for the density of states, spin-polarised): 17 to 21 s each on 16 vCPUs (AMD EPYC).", "Of these, the runs added for the analysis of the shells (methods run: r²SCAN) used 4.5 vCPU-minutes.", "Of these, the runs added for the analysis of the Fermi level (methods run: r²SCAN) used 5.6 vCPU-minutes.", "A calculation may also rest on runs that weren't added for it."]}}